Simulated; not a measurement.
{"formula": "K4Co(PO4)2", "space_group": "C2/m", "property": "Bader charges", "method": {"name": "r²SCAN+U (U = 2.3 eV on Co), with Bader's analysis of the density", "program": "our DFT code", "known_error": "In our tests on over 100 crystals, our DFT code's and VASP's mean charges of an element differed by 0.01 e in the median, and by about 0.3 e at most, in perchlorates, where our DFT code's match a calculation with all the electrons."}, "notes": ["A Bader charge is not an oxidation state: in a salt it's usually smaller, and in an alloy it also counts how the atoms share the space.", "Our own script averages the atoms' charges, and gives any maximum of the density on a bond between two like atoms of a non-metal or metalloid to those atoms.", "The remaining notes are on the crystal's structure and ground state.", "In our tests on oxides, the gap in r²SCAN with a U missed measured ones by 0.5 eV on average, and was about as often too wide as too narrow.", "r²SCAN+U can choose the wrong magnetic order, or give one to a crystal that really has none."], "caution": "The crystal's structure or ground state is in some doubt; see the notes after the results.", "structure": {"cell": {"a": 15.077, "b": 5.66, "c": 5.037, "beta": 94.88}, "sites": [["K", "4i", 0.2679, 0, 0.2088], ["K", "4i", 0.4227, 0, 0.7285], ["Co", "2a", 0, 0, 0], ["P", "4i", 0.121, 0, 0.6421], ["O", "4i", 0.0986, 0, 0.3378], ["O", "4i", 0.2227, 0, 0.7], ["O", "8j", 0.0801, 0.2194, 0.7759]], "relaxed_in": "r²SCAN+U (U = 2.3 eV on Co)", "starting_structure": "a calculated one from the Open Quantum Materials Database"}, "values": {"mean_charges_e": {"K": 0.86, "Co": 1.42, "P": 3.84, "O": -1.57}, "mean_basin_volumes_Å3": {"K": 18.4, "Co": 9.6, "P": 2.9, "O": 15.7}}, "ground_state": {"method": "r²SCAN+U", "program": "our DFT code", "energy_above_hull_meV_per_atom": 5, "magnetic_order": "ferromagnetic", "kind_of_order_is_decided_in_this_method": false}, "notes_on_the_results": {"notes": ["The remaining notes are on the crystal's structure and ground state.", "The crystal's relaxation began in space group P-1 with 15 atoms in the primitive cell, and ended within 0.03 Å of the higher symmetry of space group C2/m.", "The magnetic order is undecided, since the lowest states are too close to rank with confidence."]}, "run_times": {"this_property": ["Our DFT code, r²SCAN+U single point with Bader charges (15 atoms, 192 k-points, spin-polarised): 53 s on 16 vCPUs (Intel Xeon)."]}}